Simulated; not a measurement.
{"step": "CH3CH* + O* → CH2CH* + OH*", "face": "Rh(211)", "about": "Part of a network of reactions for the thermal atomic layer deposition of Rh on itself. The slab was cut from the crystal at rev-vdW-DF2's lattice (a = 3.811 Å), and is 8.4 Å thick, with its lowest 50% of atoms held. It has (111) terraces three atoms wide, between (100) steps. In rev-vdW-DF2's tests of this slab with Cl, CO and an adatom, a finer k-mesh than the energies' moved an energy of adsorption by up to 0.02 eV (1.3%), a wider cell (where the site was the same) by 0.006 eV (0.4%), and more held layers by 0.03 eV (1.7%), where the percentages are of those energies' mean size. The clean slab has no moment in rev-vdW-DF2, but r²SCAN+rVV10 has a magnetic state that is 2 meV an atom lower, which isn't used.", "method": "Plane-wave PAW DFT in our DFT code. rev-vdW-DF2 made the structures and vibrations, from starts that learned potentials proposed, and r²SCAN+rVV10, optB88-vdW and RPBE are single points on those structures. optB88-vdW is close kin to rev-vdW-DF2, so their agreement shows little, and RPBE has no dispersion, so it binds large fragments too weakly. A star marks what is adsorbed. Each fragment is alone in its cell on a clean face, where a film that grows is crowded and rough. Energies are electronic, with no zero-point energy unless they say so. The slab is Rh72, with its lowest 36 atoms held, in a cell of 1.07 nm² by 25 Å, with a dipole correction. Its k-mesh is 2×2 shifted for structures and 3×3 for energies, which are extrapolated from a Gaussian smearing of 0.2 eV. Each energy had a search for lower electronic states. rev-vdW-DF2's also tested for a magnet, and the other methods have spin only where it found one. Wavenumbers are with the slab held still, so by the reduced mass the stretch of a bond to one of its atoms is too low, by up to about half where that atom is much the lighter. Reactants and products are each at their lowest found, and apart, from runs that aren't among those timed here. Atoms count as bonded within 1.22 times the sum of their covalent radii plus 0.1 Å, and hollows of different stacking aren't told apart.", "search": "The learned potential PET-MAD began 18 scans and 40 guesses with the bonds half made, and refined the lowest, which it also tried at 24 other places. Another learned potential climbed from 32 copies of the lowest tops. DFT tried 2 of the lowest paths, and a lower one may exist. Moves between sites and conformers are taken to be faster than the step. One calculator jumped between all these structures, which is the likely cause of any warning on its trajectory's energy.", "known_errors": ["Against 15 barriers of small molecules on Ru, Rh, Ir and NiAl, derived from measurements (three are those of functionals that match molecular beams, one of them RPBE), the mean absolute error was 0.41 eV (46% of the mean size) in rev-vdW-DF2, 0.50 (55%) in r²SCAN+rVV10, 0.35 (39%) in optB88-vdW and 0.16 (18%) in RPBE. On average rev-vdW-DF2 put the 7 from the gas 0.56 eV (77%) too low, the 5 splittings on the surface 0.29 eV (31%) too low and the 3 recombinations 0.28 eV (22%) too high. In rev-vdW-DF2, 29 differences between them of over 0.2 eV (0.87 on average) were 58% off, and 86% had the right sign. So rev-vdW-DF2 missed our pass mark (0.2 eV and 25%, with differences under 50% off and 85% right in sign). RPBE met it. Trends between faces are barely tested. No measured case had a halogen, a precursor or a large ligand, or was on Mo or a silicide.", "A random 162 steps were searched again on PET-MAD alone, about three times as hard and from another seed. In rev-vdW-DF2 its top was over 0.1 eV lower (about 14% of a typical barrier) in 24, and that much higher in 11. Only 10 of the lower ones were converged saddles that lead to the products, and those were at most 0.5 eV lower.", "As a test of the program alone, VASP made r²SCAN+rVV10 single points on the same structures for 1099 steps of smaller fragments without spin. Its barriers differed from our DFT code's by a mean 0.004 eV (0.6% of their mean size), and by at most 0.03."], "outcome": "The top is a saddle that was converged on DFT's forces, with a negative curvature along its mode. DFT relaxations from its two sides gave the structures before and after it. Those could stop at 0.05 eV/Å, so either may be a shelf and no true minimum.", "top_above_the_reactants_eV": {"rev-vdW-DF2": 0.98, "r²SCAN+rVV10": 0.93, "optB88-vdW": 1.1, "RPBE": 1.45, "range": "0.52 eV, 47% of their mean size (0.17 eV without RPBE)"}, "reaction_energy_eV": {"rev-vdW-DF2": -0.34, "r²SCAN+rVV10": -0.44, "optB88-vdW": -0.3, "RPBE": -0.23, "range": "0.21 eV, 64% of their mean size (0.14 eV without RPBE)", "signs": "agree"}, "rates": {"about": "By transition-state theory, at kT/h over the highest in free energy of the top and the two sides, with no tunnelling, diffusion or count of equivalent paths. Where two fragments meet, a constant is per site, and is to be multiplied by both coverages. The adsorbate's atoms vibrate harmonically on a rigid slab, with imaginary modes and those under 50 cm⁻¹ raised to that, which understates the entropy of what is loosely bound.", "°C": [200, 300, 400], "forward": {"rev-vdW-DF2_zero_point_change_to_the_top_eV": -0.16, "rev-vdW-DF2_prefactor_over_the_top_at_300_°C_per_s": "8.0e+11", "log10_rate_constant_per_s": {"rev-vdW-DF2": [3.2, 4.7, 5.8], "r²SCAN+rVV10": [3.6, 5.1, 6.1], "optB88-vdW": [1.9, 3.6, 4.9], "RPBE": [-1.9, 0.5, 2.2], "range": [5.5, 4.6, 3.9], "range_without_RPBE": [1.7, 1.5, 1.2]}}, "backward": {"rev-vdW-DF2_zero_point_change_to_the_top_eV": -0.17, "rev-vdW-DF2_prefactor_over_the_top_at_300_°C_per_s": "1.6e+12", "log10_rate_constant_per_s": {"rev-vdW-DF2": [0.0, 2.1, 3.6], "r²SCAN+rVV10": [-0.6, 1.6, 3.2], "optB88-vdW": [-0.9, 1.4, 3.0], "RPBE": [-3.8, -1.0, 0.9], "range": [3.8, 3.1, 2.7], "range_without_RPBE": [0.9, 0.7, 0.6]}}}, "in_rev-vdW-DF2": {"apart": {"CH3CH*": "C to 2 Rh", "O*": "O to 2 Rh", "CH2CH*": "C to 2 Rh; C to 1 Rh", "OH*": "O to 2 Rh"}, "along_the_path": {"before": {"eV_against_the_top_on_the_structures_mesh": -0.63, "parting_C3–H6_Å": 1.1, "forming_H6–O7_Å": 2.35, "bonded": "C to 2 Rh; O to 2 Rh"}, "top": {"eV_against_the_top_on_the_structures_mesh": 0.0, "parting_C3–H6_Å": 1.36, "forming_H6–O7_Å": 1.26, "bonded": "C to 2 Rh; C to 1 Rh; H to 1 Rh; O to 2 Rh"}, "after": {"eV_against_the_top_on_the_structures_mesh": -0.88, "parting_C3–H6_Å": 2.83, "forming_H6–O7_Å": 0.98, "bonded": "C to 2 Rh; C to 1 Rh; O to 2 Rh"}}, "at_the_top": {"bonds_to_the_slab_Å": {"C1–Rh(s)": [2.04, 2.12], "C3–Rh(s)": [2.45], "H5–Rh(s)": [1.98], "O7–Rh(s)": [1.97, 1.98]}, "own_bonds_Å": {"C1–H2": 1.11, "C1–C3": 1.45, "C3–H4": 1.1, "C3–H5": 1.14, "C3–H6": 1.36}, "bader_charge_e": -0.76, "bader_charges_e": {"C1": -0.23, "H2": 0.06, "C3": -0.23, "H4": 0.05, "H5": 0.04, "H6": 0.39, "O7": -0.84}, "work_function_eV": {"clean": 5.15, "with_it": 5.04}, "d_band_centre_of_the_bonded_atoms_when_clean_eV": -1.76, "largest_move_of_a_slab_atom_Å": 0.1, "wavenumbers_cm-1": "1408i 124 183 253 331 386 426 459 586 590 699 888 944 1096 1163 1239 1277 1375 2537 2863 3003", "structure_Å": "C1 0.00 0.00 0.55; H2 0.48 -0.82 1.12; C3 -0.79 0.90 1.37; H4 -0.37 1.20 2.33; H5 -1.47 1.69 0.92; H6 -1.88 0.10 1.51; O7 -2.80 -0.76 1.35; Rh(s) -0.73 -0.39 -1.31; Rh(s) 1.70 0.49 -0.62; Rh(s) -0.38 2.23 -0.64; Rh(s) -4.24 -0.34 0.08; Rh(s) -2.14 -2.14 0.09"}}, "run_times": ["a search for a fragment's poses with the learned potential PET-MAD (78 atoms): 137 s on 16 vCPUs (AMD EPYC).", "a search for a step's saddles with the learned potential PET-MAD (79 atoms): 888 s on 16 vCPUs (Intel Xeon).", "rev-vdW-DF2 search for a saddle and its ends in our DFT code, with the learned potential PET-MAD choosing the steps (79 atoms): 1,592 s on 16 vCPUs (Intel Xeon).", "rev-vdW-DF2 relaxation of a slab in our DFT code (72 atoms): 34 s on 16 vCPUs (AMD EPYC).", "rev-vdW-DF2 single point on a slab in our DFT code, with a search for lower electronic states, 3 runs (72 to 79 atoms): 25 to 1,837 s each on 16 vCPUs (AMD EPYC, Intel Xeon).", "r²SCAN+rVV10 single point on a slab in our DFT code, with a search for lower electronic states, 2 runs (72 to 79 atoms): 122 to 329 s each on 16 vCPUs (AMD EPYC, Intel Xeon).", "optB88-vdW single point on a slab in our DFT code, with a search for lower electronic states, 2 runs (72 to 79 atoms): 38 to 139 s each on 16 vCPUs (AMD EPYC, Intel Xeon).", "RPBE single point on a slab in our DFT code, with a search for lower electronic states, 2 runs (72 to 79 atoms): 29 to 110 s each on 16 vCPUs (AMD EPYC, Intel Xeon).", "searches for saddles and their ends with a learned potential, and not DFT (79 atoms): 19 s on one shared H100.", "rev-vdW-DF2 force constants of an adsorbate by finite differences in our DFT code, 2 runs (79 atoms): 269 to 961 s each on 16 vCPUs (AMD EPYC, Intel Xeon)."]}